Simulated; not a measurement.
{"formula": "Cs3TlCu2Br8", "space_group": "P-3m1", "property": "refractive index and optical absorption", "method": {"name": "r²SCAN with spin–orbit coupling, by independent particles, with the shift that would give HSE06's gap without the coupling, and without excitons, local fields or phonons", "program": "dft"}, "notes": ["Optical spectrum by independent particles, in the DFT code with r²SCAN and spin–orbit coupling, on the structure that r²SCAN+rVV10 relaxed, without excitons, local fields or phonons. Each transition is smeared by 0.1 eV, which limits how well an onset is placed.", "The remaining notes are on the crystal's structure and ground state.", "r²SCAN binds monovalent Cu in halides too weakly against divalent Cu and the metal, by 0.3 to 0.5 eV for each Cu atom in our tests against measurement. So it makes the real CuCl, CuBr and CuI unstable, and halides with less Cu too stable.", "The ground state's two gaps alone don't show whether spin–orbit coupling has inverted the bands.", "r²SCAN+rVV10 puts Cu's and Ag's filled d levels too high, so such a compound's gap is typically 1 to 2 eV too narrow, and can close."], "caution": "Some of these results are doubtful; see the notes after them.", "structure": {"cell": {"a": 7.617, "c": 9.877}, "sites": [["Cs", "1a", 0, 0, 0], ["Cs", "2d", "1/3", "2/3", 0.3729], ["Tl", "1b", 0, 0, 0.5], ["Cu", "2d", "1/3", "2/3", 0.7953], ["Br", "2d", "1/3", "2/3", 0.0269], ["Br", "6i", 0.1693, 0.8307, 0.6828]], "relaxed_in": "r²SCAN+rVV10", "starting_structure": "a calculated one from the Alexandria database"}, "values": {"refractive_index_at_589_nm": null, "onset_of_direct_absorption_at_1_per_μm_eV": null}, "ground_state": {"method": "r²SCAN+rVV10", "program": "dft", "energy_above_hull_meV_per_atom": 41, "magnetic_order": "none"}, "notes_on_the_results": {"notes": ["Since the unshifted direct gap with the coupling is so narrow, none of the figures in these notes is given as a value.", "Every transition is moved up by 0.31 eV, which without the coupling would make the least direct gap 0.50 eV, as in HSE06. The coupling narrows r²SCAN's least direct gap by 0.06 eV, to 0.13 eV, which the shift makes 0.44 eV. It narrows r²SCAN's band gap by 0.06 eV, and the same change turns the 0.45 eV in HSE06 into 0.39 eV.", "Averaged over polarisations, absorption reaches 1 per μm (10⁴ cm⁻¹) at 0.48 eV, which is 0.09 eV above the band gap of 0.39 eV, and 10 per μm at 0.77 eV. At 589 nm (2.10 eV) it is 20 per μm. The value at 589 nm is rough: near that height above the edge, a sum on this k-mesh without the coupling is up to 40% off the converged absorption. The absorption that is given below without the coupling is the converged one.", "Some polarisation reaches 1 per μm at 0.46 eV, and at 0.61 eV all of them do, a spread of 0.15 eV. By axis, it is first reached at 0.46 eV across c and 0.61 eV along c.", "Up to 7 eV, the mean ε₂, smoothed by 0.1 eV, has peaks of 13 at 1.3 eV, 2.2 at 4.5 eV and 1.7 at 5.4 eV.", "With the ions held, the mean permittivity is 10.66 in the static limit, for a long-wave index of 3.27 and a birefringence of 0.264. At 589 nm the mean refractive index is 0.73 (0.81 across c and 0.51 along c), with a birefringence of 0.302. That photon's energy lies above the direct gap, so the index there is the real part of a complex one, and can change fast with the wavelength. The mean index rises by 0.2998 from 656 to 486 nm, for an Abbe number of -0.9, which doesn't count, since the crystal absorbs at or near those wavelengths.", "Sunlight (AM1.5G) offers 67.1 mA/cm² above the band gap of 0.39 eV, of which a film 500 nm thick on a mirror, with no reflection at its front, absorbs 65.4 by direct transitions. With only the radiative loss of a perfect absorber with that gap, the film's efficiency would be 8.8%.", "Without the coupling, by the same functional and shift, absorption would reach 1 per μm at 0.53 eV, which is 0.08 eV above its band gap of 0.45 eV; the spread between polarisations would be 0.13 eV; at 589 nm the absorption would be 15 per μm and the index 0.54; the film's efficiency would be 11.8%.", "The shift exceeds the unshifted direct gap with the coupling, so the strength of the absorption near the edge is uncertain. With the coupling the unshifted direct gap is under 0.15 eV. In this sum one k-point at so narrow a gap stands for its whole cell of the mesh, or is missed, so the absorption near the edge and the permittivity can be out several times over."], "on_the_method": {"known_error": "Our tests don't cover a spectrum that fails its checks."}}, "run_times": {"this_property": ["r²SCAN single point, 2 runs (14 atoms): 11 s (18 k-points) and 24 s (100 k-points) on 4 vCPUs (Intel Xeon).", "r²SCAN single point with band energies (14 atoms, 4×4×4 k-mesh, bands at 38 k-points): 5 s on 16 vCPUs (AMD EPYC).", "r²SCAN single point with band energies (14 atoms, 4×4×4 k-mesh, bands at 7 k-points): 23 s on 4 vCPUs (Intel Xeon).", "HSE06 single point with band energies, 2 runs (14 atoms, 36 k-points, bands at 3 k-points): 36 to 90 s each on 16 vCPUs (Intel Xeon).", "HSE06 single point (14 atoms, 36 k-points): 17 s on 16 vCPUs (Intel Xeon).", "r²SCAN+SOC single point with band energies (14 atoms, 36 k-points, with a search for the band edges over many further k-points): 8 s on 16 vCPUs (AMD EPYC).", "r²SCAN+SOC ground state and band symmetries (14 atoms, 4×4×4 k-mesh): 2.0 min on 16 vCPUs (Intel Xeon).", "r²SCAN+SOC single point with independent-particle optics (14 atoms, 4×4×4 k-mesh, 12×12×12 k-mesh for the optics, 304 bands): 6.3 min on 16 vCPUs (AMD EPYC).", "r²SCAN single point with independent-particle optics (14 atoms, 4×4×4 k-mesh, 12×12×12 k-mesh for the optics, 152 bands): 98 s on 16 vCPUs (Intel Xeon).", "r²SCAN single point with independent-particle optics (14 atoms, 100 k-points, 152 bands, k·p interpolation between the k-points): 1.9 min on 4 vCPUs (Intel Xeon).", "Together these used 3.6 vCPU-hours."]}}